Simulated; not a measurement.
{"step": "Si3H8* → SiH3SiH2* + SiH3*", "covered_by": "Si*, 12 in the cell, or 8.9 a nm²", "face": "Mo₃Si(110)", "about": "Part of a network of reactions for the thermal atomic layer deposition of Mo3Si on itself. The slab was cut from the crystal at rev-vdW-DF2's lattice (a = 4.891 Å), and is 6.7 Å thick, with its lowest 44% of atoms held and Si outermost. In rev-vdW-DF2 it had the lowest surface energy of 15 endings of 5 low-index faces that aren't polar, each in its smallest cell, at chemical potentials midway between those of the film's equilibria with its two neighbouring solids. In rev-vdW-DF2's tests of this slab with Cl, CO and an adatom, a finer k-mesh than the energies' moved an energy of adsorption by up to 0.008 eV (0.5%), a wider cell (where the site was the same) by 0.005 eV (0.3%), and more held layers by 0.05 eV (3.1%), where the percentages are of those energies' mean size.", "method": "Plane-wave PAW DFT in our DFT code. rev-vdW-DF2 made the structures and vibrations, from starts that learned potentials proposed, and r²SCAN+rVV10, optB88-vdW and RPBE are single points on those structures. optB88-vdW is close kin to rev-vdW-DF2, so their agreement shows little. RPBE has no dispersion, so it binds large fragments too weakly, to the slab and to each other. A star marks what is adsorbed. Energies are electronic, with no zero-point energy unless they say so. PET-MAD ran with D3 dispersion. The slab is Mo48Si24, with its lowest 32 atoms held, in a cell of 1.35 nm² by 25 Å, with a dipole correction. Its k-mesh is 2×2 shifted for structures and 3×3 shifted for energies, which are extrapolated from a Gaussian smearing of 0.2 eV. Each energy had a search for lower electronic states. rev-vdW-DF2's also tested for a magnet, and the other methods have spin only where it found one. In a bond or a structure the slab's atoms are marked (s) and the layer's (l), and z is from the slab's highest atom under the layer alone. Atoms count as bonded within 1.22 times the sum of their covalent radii plus 0.1 Å, and hollows of different stacking aren't told apart. Wavenumbers are with the slab held still, so by the reduced mass the stretch of a bond to one of its atoms is too low, by up to about half where that atom is much the lighter. The layer is held still too, so the stretch of a heavy atom's bond to one of its light atoms can be several times too low. The layer serves as the surface. Its atoms stay near their places in the lowest arrangement found in which all touch the slab, and none of the slab's moves by over about 1.8 Å. Each energy is taken against that layer alone. Whatever the equation names is added to the whole layer. Whether such a layer would form, or last at a process's temperature, isn't tested here. Each reactant and product is at its lowest found, in a cell of its own with the whole layer. But Si3H8* was sought by landing the free molecule, so a lower form may lie behind a barrier. A path may pass through such a form, and the values still count from the given one.", "the_layer_alone_in_rev-vdW-DF2": {"copies_by_their_bonds": {"Si to 3 Mo and 2 Si": 6, "Si to 2 Mo and 2 Si": 4, "Si to 3 Mo and 1 Si": 2}, "contacts_of_bonding_length_between_copies": {"Si–Si": 9}}, "search": "The learned potential PET-MAD began 18 scans and 40 guesses with the bonds half made, and refined the lowest. DFT tried 3 of its lowest paths, and a lower one may exist. Moves between sites are taken to be faster than the step.", "known_errors": ["Against 15 barriers of small molecules on Ru, Rh, Ir and NiAl, derived from measurements (three are those of functionals that match molecular beams, one of them RPBE), the mean absolute error was 0.41 eV (46% of the mean size) in rev-vdW-DF2, 0.50 (55%) in r²SCAN+rVV10, 0.35 (39%) in optB88-vdW and 0.16 (18%) in RPBE. On average rev-vdW-DF2 put the 7 from the gas 0.56 eV (77%) too low, the 5 splittings on the surface 0.29 eV (31%) too low and the 3 recombinations 0.28 eV (22%) too high. In rev-vdW-DF2, 29 differences between them of over 0.2 eV (0.87 on average) were 58% off, and 86% had the right sign. So rev-vdW-DF2 missed our pass mark (0.2 eV and 25%, with differences under 50% off and 85% right in sign). RPBE met it. Trends between faces are barely tested. No measured case had a halogen, a precursor or a large ligand, or was on Mo or a silicide.", "That check is of clean faces. Among spectators only two values were checked, water's binding among O on Ru and CO's barrier to burning among O on Rh (with 0.44 of a layer, against the measured 0.5), and the mean absolute error was 0.18 eV (20% of the mean size) in rev-vdW-DF2, 0.33 (37%) in r²SCAN+rVV10, 0.18 (21%) in optB88-vdW and 0.27 (30%) in RPBE. These are too few for a pass.", "A lower arrangement may exist. A fragment that is no step's reactant has seldom had such a start.", "Of 161 random states and tops on covered faces, a search twice as long from another seed found one lower by over 0.1 eV for 29 (18%), by 1.12 eV at most, and only a higher one for 25. It found one for 1 of the 2 that had none.", "In 14 random cases with no spin in the narrower cells, VASP's r²SCAN+rVV10 gave the saddles' heights over their two ends within 0.008 eV of this program's on average (1.0% of their mean size), and 0.04 eV at worst."], "outcome": "The top is a saddle that was converged on DFT's forces, with a negative curvature along its mode. DFT relaxations from its two sides gave the structures before and after it. Those could stop at 0.05 eV/Å, so either may be a shelf and no true minimum.", "top_above_the_reactants_eV": {"covered": {"rev-vdW-DF2": 0.77, "r²SCAN+rVV10": 0.71, "optB88-vdW": 0.91, "RPBE": 0.92, "range": "0.21 eV, 25% of their mean size (0.20 eV without RPBE)"}, "clean": {"rev-vdW-DF2": 0.46, "r²SCAN+rVV10": 0.47, "optB88-vdW": 0.43, "RPBE": 0.39}}, "top_above_the_free_molecule_eV": {"covered": {"rev-vdW-DF2": 0.18, "r²SCAN+rVV10": 0.17, "optB88-vdW": 0.2, "RPBE": 1.2, "range": "1.03 eV, 235% of their mean size (0.03 eV without RPBE)", "signs": "agree"}, "clean": {"rev-vdW-DF2": -1.7, "r²SCAN+rVV10": -1.78, "optB88-vdW": -1.52, "RPBE": -0.56}}, "top_above_the_products_eV": {"covered": {"rev-vdW-DF2": 1.95, "r²SCAN+rVV10": 2.19, "optB88-vdW": 2.01, "RPBE": 2.1, "range": "0.24 eV, 12% of their mean size (0.24 eV without RPBE)"}, "clean": {"rev-vdW-DF2": 1.57, "r²SCAN+rVV10": 1.79, "optB88-vdW": 1.32, "RPBE": 1.4}}, "reaction_energy_eV": {"covered": {"rev-vdW-DF2": -1.18, "r²SCAN+rVV10": -1.49, "optB88-vdW": -1.1, "RPBE": -1.17, "range": "0.39 eV, 32% of their mean size (0.39 eV without RPBE)", "signs": "agree"}, "clean": {"rev-vdW-DF2": -1.11, "r²SCAN+rVV10": -1.31, "optB88-vdW": -0.89, "RPBE": -1.0}}, "rise_of_the_top_from_the_clean_face_eV": {"rev-vdW-DF2": 1.88, "r²SCAN+rVV10": 1.95, "optB88-vdW": 1.72, "RPBE": 1.76, "range": "0.23 eV, 13% of their mean size (0.23 eV without RPBE)", "signs": "agree"}, "rates": {"about": "By transition-state theory, at kT/h over the highest in free energy of the top and the two sides, with no tunnelling, diffusion or count of equivalent paths. Where two fragments meet, a constant is per site, and is to be multiplied by both coverages. The adsorbate's atoms vibrate harmonically on a rigid slab, with imaginary modes and those under 50 cm⁻¹ raised to that, which understates the entropy of what is loosely bound. They leave out the layer's own vibrations and the entropy of its arrangements.", "°C": [200, 300, 400], "forward": {"rev-vdW-DF2_zero_point_change_to_the_top_eV": -0.04, "rev-vdW-DF2_prefactor_over_the_top_at_300_°C_per_s": "3.3e+11", "log10_rate_constant_per_s": {"rev-vdW-DF2": [3.7, 5.1, 6.1], "r²SCAN+rVV10": [4.4, 5.6, 6.5], "optB88-vdW": [2.3, 3.9, 5.0], "RPBE": [2.1, 3.8, 4.9], "range": [2.3, 1.8, 1.6], "range_without_RPBE": [2.1, 1.7, 1.5]}}, "backward": {"rev-vdW-DF2_zero_point_change_to_the_top_eV": -0.05, "rev-vdW-DF2_prefactor_over_the_top_at_300_°C_per_s": "1.3e+12", "log10_rate_constant_per_s": {"rev-vdW-DF2": [-8.1, -4.6, -2.1], "r²SCAN+rVV10": [-10.7, -6.7, -3.9], "optB88-vdW": [-8.8, -5.1, -2.5], "RPBE": [-9.7, -5.9, -3.2], "range": [2.6, 2.1, 1.8], "range_without_RPBE": [2.6, 2.1, 1.8]}}, "from_the_gas": {"about": "Of an ideal gas that is trapped at every collision, and then either leaves or takes this step, on 15 sites a nm².", "collisions_per_site_and_s_at_10_Pa": [8400.0, 7600.0, 7000.0], "log10_chance_per_collision": {"rev-vdW-DF2": [-6.8, -6.3, -5.9], "r²SCAN+rVV10": [-6.6, -6.2, -5.8], "optB88-vdW": [-6.9, -6.4, -6.1], "RPBE": [-17.6, -15.3, -13.6], "range": [11.0, 9.1, 7.8], "range_without_RPBE": [0.3, 0.2, 0.3]}}}, "in_rev-vdW-DF2": {"apart": {"Si3H8*": "no bond to the slab", "SiH3SiH2*": "Si to 1 Si", "SiH3*": "Si to 1 Si"}, "along_the_path": {"before": {"eV_against_the_top_on_the_structures_mesh": -0.68, "parting_Si1–Si5_Å": 2.36, "bonded": "no bond to the slab"}, "top": {"eV_against_the_top_on_the_structures_mesh": 0.0, "parting_Si1–Si5_Å": 2.62, "bonded": "Si to 1 Si (×2)"}, "after": {"eV_against_the_top_on_the_structures_mesh": -1.9, "parting_Si1–Si5_Å": 4.19, "bonded": "Si to 1 Si (×2)"}}, "at_the_top": {"bonds_to_the_slab_Å": {"Si1–Si(l)": [2.81], "Si5–Si(l)": [2.65]}, "own_bonds_Å": {"Si1–H2": 1.5, "Si1–H3": 1.5, "Si1–H4": 1.52, "Si1–Si5": 2.62, "Si5–H6": 1.5, "Si5–H7": 1.51, "Si5–Si8": 2.35, "Si8–H9": 1.5, "Si8–H10": 1.49, "Si8–H11": 1.49}, "bader_charge_e": 0.03, "bader_charges_e": {"Si1": 1.83, "Si5": 1.21, "Si8": 2.04}, "work_function_eV": {"the_layer_alone": 4.97, "with_it": 4.88}, "wavenumbers_cm-1": "254i 38 55 79 102 107 151 162 175 231 353 385 399 428 491 532 569 696 783 794 846 884 898 903 937 1879 2012 2105 2130 2133 2137 2149 2157", "structure_Å": "Si1 0.00 0.00 4.20; H2 -0.05 -1.47 3.90; H3 1.40 0.44 4.49; H4 -0.70 0.12 5.54; Si5 -1.93 1.55 3.34; H6 -3.04 1.11 4.23; H7 -1.87 0.73 2.07; Si8 -0.76 3.39 4.21; H9 -0.74 3.18 5.69; H10 0.64 3.41 3.69; H11 -1.44 4.69 3.90; Si(l) 0.73 0.11 1.48; Si(l) -3.13 2.97 1.46"}}, "notes": ["Si3H8* is bound differently on the clean face (Si to 1 Mo; H to 1 Mo (×3); Si to 2 Mo and 2 Si), so the two faces' values are of unlike states.", "Si3H8* is taken as it lands from the gas, with no full bond from its Si to the slab. A form with one may be much lower, and may be the one in which it lands on another face.", "In RPBE the reactant lies above the free molecule at this structure, so barriers and rates from that state mean little there."], "doubts": ["Some of these results are doubtful; see the notes after them."], "notes_on_the_results": {"doubts": ["On PET-MAD 9 of 48 starts of Si3H8* on the clean face broke up, so it may split as it lands. Its state is only the lowest that stayed whole."]}, "run_times": ["a search for a fragment's layers with the learned potential PET-MAD (104 atoms): 2,033 s on 16 vCPUs (AMD EPYC).", "anneals by molecular dynamics, and relaxations with a learned potential, and not DFT (84 atoms): 94 s on one shared H100.", "relaxations with a learned potential, and not DFT (84 atoms): 1 s on one shared H100.", "rev-vdW-DF2 relaxation of a slab in our DFT code, 4 runs (84 atoms): 54 to 101 s each on 16 vCPUs (AMD EPYC).", "rev-vdW-DF2 single point on a slab in our DFT code, with a search for lower electronic states, 4 runs (84 to 95 atoms): 22 to 727 s each on 16 vCPUs (AMD EPYC, Intel Xeon).", "a search for a fragment's poses with the learned potential PET-MAD (95 atoms): 633 s on 16 vCPUs (AMD EPYC).", "a search for a step's saddles with the learned potential PET-MAD (95 atoms): 2,280 s on 16 vCPUs (AMD EPYC).", "rev-vdW-DF2 search for a saddle and its ends in our DFT code, with the learned potential PET-MAD choosing the steps (95 atoms): 1,671 s on 16 vCPUs (Intel Xeon).", "r²SCAN+rVV10 single point on a slab in our DFT code, with a search for lower electronic states, 2 runs (84 to 95 atoms): 233 to 336 s each on 16 vCPUs (Intel Xeon).", "optB88-vdW single point on a slab in our DFT code, with a search for lower electronic states, 2 runs (84 to 95 atoms): 64 to 70 s each on 16 vCPUs (AMD EPYC, Intel Xeon).", "RPBE single point on a slab in our DFT code, with a search for lower electronic states, 2 runs (84 to 95 atoms): 60 to 61 s each on 16 vCPUs (Intel Xeon).", "rev-vdW-DF2 force constants of an adsorbate by finite differences in our DFT code, 2 runs (95 atoms): 710 to 1,231 s each on 16 vCPUs (Intel Xeon)."]}